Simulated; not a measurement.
{"formula": "Ti5Mo3", "space_group": "Pmm2", "property": "electric field gradients and quadrupole couplings", "method": {"name": "r²SCAN", "program": "dft", "known_error": "In our tests on 74 crystals, 83 quadrupole couplings of various elements lay typically 10% from the measured ones, and within 25% four times in five, though small ones can be far off."}, "notes": ["The gradients are for atoms at rest. Vzz is the tensor's principal value of largest size. A coupling is the size of eQVzz/h, for the isotope's tabulated quadrupole moment Q (Stone, IAEA, INDC(NDS)-0833, 2021). A site's number counts its element's sites in the structure's order."], "caution": "Some of these results are doubtful; see the notes after them.", "values": {"sites": {"Ti1": {"Vzz_1e21_V_per_m2": -0.49, "asymmetry": 0.61, "Vzz_axis": "along b", "isotope": "49Ti", "quadrupole_coupling_size_MHz": 2.93, "highest_NQR_line_MHz": 0.604}, "Ti2": {"Vzz_1e21_V_per_m2": 0.52, "asymmetry": 0.59, "Vzz_axis": "along c (towards a neighbouring Ti)", "isotope": "49Ti", "quadrupole_coupling_size_MHz": 3.11, "highest_NQR_line_MHz": 0.641}, "Ti3": {"Vzz_1e21_V_per_m2": 0.23, "asymmetry": 0.03, "Vzz_axis": "along c", "isotope": "49Ti", "quadrupole_coupling_size_MHz": 1.4, "highest_NQR_line_MHz": 0.299}, "Ti4": {"Vzz_1e21_V_per_m2": 0.85, "asymmetry": 0.77, "Vzz_axis": "at 88° to its shortest bond (to Mo)", "isotope": "49Ti", "quadrupole_coupling_size_MHz": 5.1, "highest_NQR_line_MHz": 1.02}, "Mo1": {"Vzz_1e21_V_per_m2": 1.52, "asymmetry": 0.17, "isotope": "95Mo", "quadrupole_coupling_size_MHz": 0.809, "highest_NQR_line_MHz": 0.241}, "Mo2": {"Vzz_1e21_V_per_m2": 2.96, "asymmetry": 0.87, "isotope": "95Mo", "quadrupole_coupling_size_MHz": 1.57, "highest_NQR_line_MHz": 0.426}}}, "structure": {"cell": {"a": 3.176, "b": 6.358, "c": 6.476}, "sites": [["Ti", "1a", 0, 0, 0], ["Ti", "1a", 0, 0, 0.4574], ["Ti", "1b", 0, 0.5, 0.001], ["Ti", "2h", 0.5, 0.2653, 0.7213], ["Mo", "1b", 0, 0.5, 0.4736], ["Mo", "2h", 0.5, 0.2532, 0.2384]], "relaxed_in": "r²SCAN", "starting_structure": "a calculated one from the Alexandria database"}, "ground_state": {"method": "r²SCAN", "program": "dft", "energy_above_hull_meV_per_atom": 60, "magnetic_order": "none"}, "notes_on_the_results": {"notes": ["At Mo1 and Mo2, a coarser mesh of k-points may change the gradient by up to a quarter, or by 0.04 × 10²¹ V/m² where it is small.", "Where the asymmetry is near 1, Vzz's sign and axis say little."]}, "run_times": {"this_property": ["r²SCAN single point with electric field gradients, 2 runs (8 atoms): 22 s (1,372 k-points) and 36 s (2,916 k-points) on 16 vCPUs (AMD EPYC)."]}}